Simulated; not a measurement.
{"formula": "ScAl3", "space_group": "R-3m", "property": "surface energy and work function", "of": {"face": "(0 0 0 1)", "termination": "ScAl3, with ScAl3 at 2.32 Å beneath it as cut"}, "method": {"name": "r²SCAN on a slab", "program": "dft", "known_error": "In our r²SCAN tests, work functions were 0.2 eV too low on average and up to 0.7 (37 faces of 16 crystals), and five elements' mean surface energies within 21% of measurement; compounds' are untested."}, "notes": ["The surface stress is rough: in our test on one face of a metal, it went from 0.8 to 1.9 N/m with the mesh and the thickness.", "The cut breaks 20.3 Al–Al (2.81 Å) and 20.3 Sc–Al (2.92 Å) bonds per nm², for the two new faces together.", "The slab is bare and stoichiometric. A learned potential (PET-OMat) chose its cut and starting positions, from which r²SCAN relaxed it. A reconstruction may have been missed, and no other thickness was tried."], "structure": {"cell": {"a": 5.84, "c": 20.875}, "sites": [["Sc", "3a", 0, 0, 0], ["Sc", "6c", 0, 0, 0.222], ["Al", "9e", 0.5, 0, 0], ["Al", "18h", 0.1576, 0.8424, 0.5555]], "relaxed_in": "r²SCAN", "starting_structure": "a calculated one from the Alexandria database", "slab": {"atoms": 24, "thickness_A": 13.9, "surface_cell": {"a": 5.84, "b": 5.84, "gamma": 120.0}}}, "values": {"surface_energy_J_per_m2": 1.28, "work_function_eV": 4.37, "tensile_surface_stress_averaged_over_directions_N_per_m": 2.3, "outer_atoms_move_out_from_slab_middle_A": {"Sc": -0.01, "Al": 0.16}}, "ground_state": {"method": "r²SCAN", "program": "dft", "energy_above_hull_meV_per_atom": 26, "magnetic_order": "none"}, "notes_on_the_results": {"notes": ["The remaining notes are on the crystal's structure and ground state.", "The crystal lies 26 meV per atom above another structure of this formula, one from the Materials Project in space group Pm-3m."]}, "run_times": {"this_property": ["The learned potential PET-OMat, first guess at the structure, which DFT may not use (12 atoms): 6 s on 4 vCPUs (AMD EPYC).", "The learned potential PET-OMat, screening and relaxations of candidate slabs, 3 runs (at most 112 atoms): from 53 s (1 face) to 3.2 min (13 faces) on 16 vCPUs (Intel Xeon), summing to 5.1 min.", "r²SCAN relaxation in a fixed cell, 4 runs (cell with vacuum): from 10 s (24 atoms, 49 k-points, 4 steps) to 52 s (72 atoms, 21 k-points, 5 steps) on 16 vCPUs (AMD EPYC), summing to 2.5 min.", "r²SCAN single point, 8 runs: from 8 s (12 atoms, 10×10×10 k-mesh) to 67 s (72 atoms, 40 k-points, cell with vacuum) on 16 vCPUs (AMD EPYC), summing to 4.7 min.", "Together these used 3.3 vCPU-hours.", "These runs were for 4 cuts of its faces together."]}}